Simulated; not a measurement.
{"formula": "Y5ZrPt6", "space_group": "Immm", "property": "optical response and colour of a metal", "method": {"name": "r²SCAN", "program": "dft", "known_error": "In our tests on 21 metals, its reflectance near 633 nm missed the measured one by 4 percentage points in the median, but by 19 to 28 in copper, TiN and AuAl₂, and in an earlier test by 38 in VN."}, "notes": ["The spectrum is that of independent particles, without local fields or spin–orbit coupling. The free electrons' damping isn't calculated, but taken as 0.1 eV. The transitions between bands are smeared by 0.1 eV, and their lifetimes, which would smooth peaks and dips, are left out.", "A reflectance is a flat surface's at normal incidence, and the colour is that of its mirror reflection in daylight. They and ε are means over polarisations. The film is free-standing and has that mean ε, and the sunlight is AM1.5G. The sphere is far smaller than the wavelength, and a value for a range is a mean over photon energy. The dip is the lowest clear local minimum from 390 to 750 nm, and its place is only rough.", "The lowest plasmon is taken as the first energy at which ε₁ rises through zero with an ε₂ under 2, or under 5 if that zero is sharp. The strongest peak of energy loss can lie far higher. Over 8 eV ε₁ often grazes zero, so the plasmon can be many eV wide, and another zero could have counted. Its energy hasn't been tested against measurement."], "structure": {"cell": {"a": 4.85, "b": 6.936, "c": 14.85}, "sites": [["Y", "2a", 0, 0, 0], ["Y", "4i", 0, 0, 0.3282], ["Y", "4j", 0.5, 0, 0.1642], ["Zr", "2d", 0.5, 0, 0.5], ["Pt", "4h", 0, 0.2227, 0.5], ["Pt", "8l", 0, 0.264, 0.1528]], "relaxed_in": "r²SCAN", "starting_structure": "a calculated one from the Alexandria database"}, "values": {"unscreened_plasma_energy_of_free_electrons_eV": 5.19, "least_unscreened_plasma_energy_over_polarisations_eV": 4.44, "polarisation_of_plasmon_and_onset": "along b", "lowest_plasmon_eV": 10.98, "interband_onset_eV": null, "reflectance_percent": {"450 nm": 35, "550 nm": 49, "633 nm": 51, "650 nm": 52}, "permittivity_at_633_nm": {"ε1": -3.0, "ε2": 12}, "dip_in_reflectance": {"wavelength_nm": 400, "reflectance_percent": 27}, "interband_ε2": {"0.5 eV": 44, "0.75 eV": 23, "1 eV": 16, "1.25 eV": 9.9, "1.5 eV": 10, "2 eV": 12, "3 eV": 5.8, "5 eV": 14}, "plasmonic_quality_−ε1/ε2_at_633_nm": 0.24, "colour_CIELAB": {"L*": 75, "a*": -2, "b*": 15, "C*": 15}, "sunlight_absorbed_by_an_opaque_piece_percent": 40, "daylight_through_a_10_nm_film_percent": 40, "width_of_hyperbolic_range_eV": 0.0, "absorption_of_a_small_sphere_in_water_um2_per_um3": {"400 to 700 nm": 26, "700 to 1350 nm": 8.3}, "mean_interband_ε2_from_800_to_2500_nm": 18}, "ground_state": {"method": "r²SCAN", "program": "dft", "energy_above_hull_meV_per_atom": 98, "magnetic_order": "none"}, "notes_on_the_results": {"notes": ["The free electrons' plasma energy is 5.19 eV (5.4 along a, 5.6 along b and 4.4 along c). The plasmon is given for light polarised along b, where the crystal conducts best. That polarisation's ε₁ first rises through zero at 2.74 eV, but with an ε₂ of 6.7 that is too damped to count as a plasmon. The lowest zero that is sharp, or has little loss, is the plasmon at 10.98 eV.", "Up to 8 eV, the mean ε₂ of the transitions between bands has local peaks of 12 at 1.8 eV and 15 at 4.8 eV. For light polarised along b, the ε₂ of the transitions between bands is already over 1 at 0.3 eV, the lowest energy that is looked at, so no onset is given. A clear window, in which it stays under 1 just above the plasmon, is looked for only where the plasmon lies under 5 eV.", "At 633 nm, depending on the polarisation, it reflects 51% along a, 49% along b and 53% along c, a contrast of 4 points.", "Between 0.5 and 5 eV, a small sphere of it in water absorbs with its most prominent peak at 2.72 eV, where its cross-section for each volume is 35 μm² per μm³ and ε is −0.58 + 6.7i for the polarisation that absorbs most. The sphere's plasmon needs ε₁ near −3.5 and a small ε₂.", "From 4.95 eV to 5.02 eV, ε₁ is negative for one polarisation and positive for another, and that is the widest of several such stretches. But to count as hyperbolic it has to be larger in size than ε₂ in both, and no such range is 0.05 eV wide. Within that stretch it comes nearest at 4.98 eV, where ε is −0.64 + 15i along a, 0.68 + 15i along b and −0.19 + 14i along c."]}, "run_times": {"this_property": ["r²SCAN single point with independent-particle optics (12 atoms, 243 k-points, 222 bands, k·p interpolation between the k-points): 5.5 min on 4 vCPUs (Intel Xeon)."]}}